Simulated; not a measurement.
{"formula": "Li3Sb", "space_group": "Fm-3m", "property": "infrared spectrum", "method": {"name": "r²SCAN, from the harmonic vibrations at Γ and the Born charges", "program": "dft", "known_error": "In our tests of r²SCAN on 200 measured infrared and Raman lines of 41 crystals, half of the frequencies were within 1.6% and nine in ten within 7%, soft ones worst, but no intensity was compared with a measurement."}, "notes": ["By symmetry, the optical modes are T2g, seen in Raman spectra alone; and 2T1u, seen in infrared spectra alone.", "Only a few kinds of bond are examined in naming a mode's motion, so it may also stretch others.", "The lines are at their harmonic, transverse frequencies. Stability away from Γ wasn't calculated. Intensities are areas, averaged over directions and for a mole of the formula as it's written. A relative one has the largest as 100, and is null where symmetry forbids the line. Only the main shares of the kinetic energy are given.", "The values leave out spin–orbit coupling.", "The remaining notes are on the crystal's structure and ground state.", "A real form can lie above another if it is made at high pressure or temperature. DFT can also misrank two forms, as r²SCAN puts rutile above anatase, and hcp Co above bcc.", "With spin–orbit coupling a gap in r²SCAN is usually too narrow, so it needn't be nearer the real one than the gap without."], "caution": "The crystal's structure or ground state is in some doubt; see the notes after the results.", "structure": {"cell": {"a": 6.546}, "sites": [["Li", "4a", 0, 0, 0], ["Li", "8c", 0.25, 0.25, 0.25], ["Sb", "4b", 0.5, 0.5, 0.5]], "relaxed_in": "r²SCAN", "starting_structure": "a measured one from the Crystallography Open Database"}, "values": {"infrared_active_lines": 2, "strongest_line_cm-1": 164, "its_intensity_km_per_mol": 1461, "total_intensity_km_per_mol": 1528, "highest_polar_longitudinal_frequency_cm-1": 342, "lines": [{"frequency_cm-1": 164, "symmetry": "T1u", "relative_intensity": 100, "raman_active": false, "kinetic_energy": "Li 89%", "motion": "stretches Li–Sb"}, {"frequency_cm-1": 337, "symmetry": "T1u", "relative_intensity": 5, "raman_active": false, "kinetic_energy": "Li 96%"}, {"frequency_cm-1": 337, "symmetry": "T2g", "relative_intensity": null, "raman_active": true, "kinetic_energy": "Li 100%"}]}, "ground_state": {"method": "r²SCAN", "program": "dft", "energy_above_hull_meV_per_atom": 10, "magnetic_order": "none"}, "notes_on_the_results": {"notes": ["The Born charges, as means over directions and each element's atoms, are 0.97 for Li and −2.90 for Sb. A line's dipole needn't follow from the mean Born charges, since their principal values run from 0.73 to 1.44 for Li. A flat surface's strongest phonon polariton, at which the permittivity is −1, lies at 249 cm⁻¹.", "The remaining notes are on the crystal's structure and ground state.", "The crystal lies 10 meV per atom above another structure of this formula, a measured one (COD 1010289) in space group P6_3/mmc.", "Without spin–orbit coupling, a narrow gap in r²SCAN of a compound of Sb, Te, Hg or Tl can be too wide as well as too narrow."]}, "run_times": {"this_property": ["r²SCAN DFPT Γ-point phonons, permittivity and Born charges with their ground state (4 atoms, 5×5×5 k-mesh, 7×7×7 k-mesh for the density and further k-points of its own for the field's response): 33 s on 4 vCPUs (Intel Xeon).", "r²SCAN DFPT Γ-point phonons with their ground state (4 atoms, 8×8×8 k-mesh): 11 s on 4 vCPUs (Intel Xeon).", "Together these used 2.9 vCPU-minutes."]}}